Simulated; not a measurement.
{"material": "CuPd(110) on Li-ended LiAlO₂(101) (γ-LiAlO₂ structure)", "family": "metal films on oxides and halides", "design": {"metal": "CuPd(110)", "substrate": "LiAlO2(101):Li"}, "interface": "CuPd(110) on Li-ended LiAlO₂(101) (γ-LiAlO₂ structure)", "metal_structure": "caesium chloride", "model": "A clean film on a clean face, at 0 K. It is strained to a common cell with at least six of its atoms to a layer, and never to a smaller one or a multiple of that, even where the two lattices match, so it usually meets the face at many different sites. The work of adhesion is the work to part them, or twice the metal's surface energy if that is less. The contact angle follows from it by the Young–Dupré equation.", "method": "r²SCAN+rVV10 with PAW at 450 eV, in the DFT code. The learned potential PET-MAD searched for the face's reconstruction and the film's placing, and DFT relaxed the lowest that it found, with the ceramic's lower half held and the film's outer layers rigid. There is no dipole correction. Each material's crystal and surface energy, and an insulator's band edges, were calculated once beforehand, and aren't among this design's timed runs.", "check_against_measurements": {"summary": "The work of adhesion was compared with published wetting, mostly read at second hand (Harding 1970, Ogino 1973, Li 1992, Gladkikh 2015, and others). Nearly all is of liquid drops, whose works were divided by 0.78, the median ratio of the liquids' measured tensions to the calculated surface energies. On 46 pairs, changes were 0.73 J/m² off, against 0.84 for predicting none, but changes of substrate alone were no better than predicting none, and Fe, Co and Ni on silica came out about 1 J/m² too low. So the least change is supported only for a change of metal. A single contact angle, fitted to all pairs, does better, at 0.60. Pairs that reacted in the laboratory were left out, though some are allowed here, such as Ti on MgO. The angle was not scored, and the height and the barrier are unchecked. Three pairs that were found later, on Y₂O₃ and BaTiO₃, were missed by 0.4 to 0.6 J/m², and leave those figures nearly as they are. Only 16 of the listed crystals were compared, so the rest are unchecked, as are films of Sb, Bi and compounds.", "properties": {"work of adhesion": {"bar": "missed, with an error in a change of 0.73 J/m² where at most 0.45 was allowed, and 73% of signs right where 80% were needed", "least_change_taken_as_resolved": "0.8 J/m²"}}, "failed": {"a work of adhesion's change between two substrates": "an error in a change of 0.68 J/m², against a bar of 0.45 and 0.60 for predicting no change"}}, "warnings": ["This face's ending names its highest atoms, or an ionic crystal's highest cation, which needn't make up its whole outer plane.", "The film is perfectly ordered, and none of its elements is let gather at a face. Its contact angle is only formal."], "work_of_adhesion_J_per_m2": 0.75, "work_to_part_J_per_m2": 0.75, "work_to_part_before_sides_relax_J_per_m2": 0.92, "work_to_part_by_PET_MAD_J_per_m2": 0.49, "contact_angle_degrees": 128, "metal_surface_energy_J_per_m2": 1.95, "ceramic_surface_energy_mean_of_both_faces_J_per_m2": 1.73, "first_layer_above_highest_ceramic_atom_angstrom": 1.74, "first_layer_to_nearest_ceramic_atom": {"Cu–O": {"least_angstrom": 2.35, "mean_angstrom": 3.36}, "Cu–Al": {"least_angstrom": 3.97, "mean_angstrom": 4.34}, "Cu–Li": {"least_angstrom": 2.36, "mean_angstrom": 2.79}, "Pd–O": {"least_angstrom": 2.21, "mean_angstrom": 2.84}, "Pd–Al": {"least_angstrom": 3.28, "mean_angstrom": 3.91}, "Pd–Li": {"least_angstrom": 2.5, "mean_angstrom": 2.98}}, "in_the_top_angstrom_of_a_cell_of_the_bare_face": "2 Li and 2 O", "area_angstrom2": 124.7, "film_principal_strains": [0.0371, -0.0337], "angle_as_laid_between_film_shortest_in_plane_bond_and_face_shortest_repeat_degrees": 0.0, "k_mesh": [5, 1, 1], "electron_barrier_with_HSE06_edges_eV": 3.07, "ceramic_HSE06_gap_on_its_mesh_eV": 6.59, "barrier_range_over_the_middle_atoms_eV": 0.62, "barrier_definition": "The bulk's HSE06 conduction edge, lined up on the electrostatic potential at the slab's middle atoms, less the slab's r²SCAN+rVV10 Fermi level. The range is the span of those atoms' line-ups. That span is between single sites of a thin, relaxed slab, and isn't the mean's error. In 173 test designs the innermost atoms alone moved the mean by at most about 0.25 eV.", "bulk_HSE06_and_r2SCAN_edges_seconds_on_16_CPUs": 29, "crystals": ["LiAlO₂ is indexed in P41212, with a = 5.143 Å, c = 6.233 Å, as DFT relaxed it. It started from the Crystallography Open Database's entry 4002659, which PET-MAD relaxed first.", "CuPd is indexed in Pm-3m, with a = 2.966 Å, as DFT relaxed it. It started from the Crystallography Open Database's entry 9008813, which PET-MAD relaxed first."], "structure_relaxed_by_PET_MAD": {"cell_angstrom": [[0.0, 5.143, 0.0], [-24.242, 0.0, 0.0], [0.0, 0.0, 30.71]], "elements": ["O", "O", "O", "Al", "Al", "Al", "O", "O", "O", "O", "O", "O", "Al", "Al", "Al", "Al", "Al", "Al", "O", "O", "O", "O", "O", "O", "Al", "Al", "Al", "O", "O", "O", "Li", "Li", "Li", "O", "O", "O", "Li", "Li", "Li", "Li", "Li", "Li", "O", "O", "O", "Li", "Li", "Li", "O", "O", "O", "Al", "Al", "Al", "O", "O", "O", "O", "O", "O", "Al", "Al", "Al", "Al", "Al", "Al", "O", "O", "O", "O", "O", "O", "Al", "Al", "Al", "O", "O", "O", "Li", "Li", "Li", "O", "O", "O", "Li", "Li", "Li", "Li", "Li", "Li", "O", "O", "O", "Li", "Li", "Li", "O", "O", "O", "Al", "Al", "Al", "O", "O", "O", "O", "O", "O", "Al", "Al", "Al", "Al", "Al", "Al", "O", "O", "O", "O", "O", "O", "Al", "Al", "Al", "O", "O", "O", "Li", "Li", "Li", "O", "O", "O", "Li", "Li", "Li", "Li", "Li", "Li", "O", "O", "O", "Li", "Li", "Li", "Pd", "Pd", "Pd", "Pd", "Pd", "Pd", "Pd", "Pd", "Pd", "Pd", "Cu", "Cu", "Cu", "Cu", "Cu", "Cu", "Cu", "Cu", "Cu", "Cu", "Pd", "Pd", "Pd", "Pd", "Pd", "Pd", "Pd", "Pd", "Pd", "Pd", "Cu", "Cu", "Cu", "Cu", "Cu", "Cu", "Cu", "Cu", "Cu", "Cu", "Pd", "Pd", "Pd", "Pd", "Pd", "Pd", "Pd", "Pd", "Pd", "Pd", "Cu", "Cu", "Cu", "Cu", "Cu", "Cu", "Cu", "Cu", "Cu", "Cu", "Pd", "Pd", "Pd", "Pd", "Pd", "Pd", "Pd", "Pd", "Pd", "Pd", "Cu", "Cu", "Cu", "Cu", "Cu", "Cu", "Cu", "Cu", "Cu", "Cu"], "positions_angstrom": [[-4.962, 1.299, 5.5], [-13.043, 1.299, 5.5], [-21.124, 1.299, 5.5], [-6.441, 0.74, 6.029], [-14.522, 0.74, 6.029], [-22.603, 0.74, 6.029], [-7.016, 4.312, 5.919], [-15.097, 4.312, 5.919], [-23.178, 4.312, 5.919], [-2.26, 0.896, 6.5], [-10.341, 0.896, 6.5], [-18.422, 0.896, 6.5], [-2.227, 4.379, 6.811], [-10.308, 4.379, 6.811], [-18.389, 4.379, 6.811], [-3.824, 1.706, 6.714], [-11.905, 1.706, 6.714], [-19.986, 1.706, 6.714], [-3.62, 3.436, 6.876], [-11.701, 3.436, 6.876], [-19.782, 3.436, 6.876], [-7.287, 1.692, 7.191], [-15.368, 1.692, 7.191], [-23.449, 1.692, 7.191], [-7.358, 3.442, 7.348], [-15.438, 3.442, 7.348], [-23.519, 3.442, 7.348], [-0.974, 3.696, 7.739], [-9.054, 3.696, 7.739], [-17.135, 3.696, 7.739], [-1.046, 1.598, 7.747], [-9.127, 1.598, 7.747], [-17.208, 1.598, 7.747], [-4.386, 1.087, 8.312], [-12.467, 1.087, 8.312], [-20.548, 1.087, 8.312], [-4.598, 4.178, 8.351], [-12.678, 4.178, 8.351], [-20.759, 4.178, 8.351], [-6.155, 1.641, 8.861], [-14.236, 1.641, 8.861], [-22.316, 1.641, 8.861], [-6.369, 3.68, 8.8], [-14.45, 3.68, 8.8], [-22.53, 3.68, 8.8], [-1.721, 3.531, 9.482], [-9.802, 3.531, 9.482], [-17.882, 3.531, 9.482], [-1.756, 1.491, 9.534], [-9.837, 1.491, 9.534], [-17.918, 1.491, 9.534], [-3.392, 0.911, 9.764], [-11.473, 0.911, 9.764], [-19.553, 0.911, 9.764], [-3.394, 4.293, 9.971], [-11.474, 4.293, 9.971], [-19.555, 4.293, 9.971], [-7.113, 0.866, 10.343], [-15.194, 0.866, 10.343], [-23.274, 0.866, 10.343], [-6.919, 4.253, 10.374], [-14.999, 4.253, 10.374], [-23.08, 4.253, 10.374], [-0.527, 1.671, 10.778], [-8.608, 1.671, 10.778], [-16.689, 1.671, 10.778], [-0.321, 3.424, 10.824], [-8.402, 3.424, 10.824], [-16.483, 3.424, 10.824], [-4.084, 1.718, 11.161], [-12.164, 1.718, 11.161], [-20.245, 1.718, 11.161], [-4.077, 3.472, 11.372], [-12.158, 3.472, 11.372], [-20.239, 3.472, 11.372], [-5.703, 4.072, 11.636], [-13.783, 4.067, 11.641], [-21.864, 4.071, 11.637], [-5.727, 0.959, 11.782], [-13.815, 0.962, 11.827], [-21.895, 0.966, 11.82], [-1.093, 1.096, 12.338], [-9.152, 1.042, 12.342], [-17.257, 1.086, 12.332], [-1.259, 4.169, 12.367], [-9.354, 4.189, 12.344], [-17.42, 4.176, 12.337], [-2.877, 1.606, 12.793], [-10.974, 1.599, 12.854], [-19.045, 1.624, 12.811], [-3.085, 3.634, 12.82], [-11.142, 3.655, 12.815], [-19.224, 3.67, 12.791], [-6.493, 3.503, 13.268], [-14.575, 3.52, 13.329], [-22.684, 3.552, 13.298], [-6.519, 1.547, 13.415], [-14.607, 1.507, 13.489], [-22.69, 1.532, 13.477], [-0.069, 0.915, 13.764], [-8.128, 0.922, 13.779], [-16.229, 0.879, 13.75], [-0.08, 4.297, 13.952], [-7.983, 4.336, 14.144], [-16.244, 4.259, 13.933], [-3.792, 0.846, 14.295], [-11.922, 0.845, 14.397], [-19.994, 0.904, 14.34], [-3.583, 4.228, 14.406], [-11.666, 4.226, 14.408], [-19.771, 4.281, 14.345], [-5.292, 1.651, 14.687], [-13.426, 1.662, 14.816], [-21.481, 1.749, 14.761], [-5.088, 3.415, 14.884], [-13.164, 3.417, 14.855], [-21.285, 3.507, 14.781], [-0.752, 1.718, 15.198], [-8.893, 1.723, 15.143], [-16.961, 1.661, 15.169], [-0.72, 3.494, 15.412], [-8.795, 3.463, 15.489], [-16.96, 3.435, 15.343], [-2.341, 4.106, 15.625], [-10.392, 4.123, 15.607], [-18.551, 4.099, 15.571], [-2.432, 0.941, 15.806], [-10.492, 0.909, 15.82], [-18.632, 0.921, 15.797], [-5.944, 1.075, 16.177], [-14.174, 1.067, 16.272], [-22.122, 1.214, 16.286], [-6.445, 4.542, 15.693], [-13.994, 4.41, 16.253], [-22.064, 4.583, 16.106], [-5.632, 2.788, 16.845], [-14.945, 2.445, 17.084], [-22.644, 2.695, 17.107], [-7.589, 3.477, 16.802], [-15.879, 3.887, 16.649], [-23.813, 4.007, 16.644], [-7.672, 1.508, 16.654], [-16.001, 0.559, 16.503], [-23.973, 0.756, 16.568], [-14.154, 5.882, 18.766], [-35.967, 7.319, 18.856], [-16.529, 4.132, 18.751], [-21.45, 6.256, 18.705], [-18.994, 7.76, 18.806], [-23.861, 4.492, 18.807], [-28.687, 6.734, 18.846], [-26.327, 8.247, 18.769], [-31.114, 5.285, 18.85], [-33.621, 8.939, 18.753], [-16.668, 6.711, 18.94], [-14.043, 8.491, 19.061], [-19.012, 5.2, 18.868], [-24.006, 7.082, 19.017], [-21.325, 8.866, 18.962], [-26.277, 5.69, 18.892], [-31.266, 7.884, 18.881], [-28.711, 4.192, 18.904], [-33.581, 6.359, 18.913], [-36.039, 4.764, 18.888], [-15.181, 7.244, 21.005], [-12.693, 3.628, 21.079], [-17.595, 5.614, 21.003], [-22.444, 7.707, 20.984], [-19.98, 4.093, 21.039], [-24.853, 6.024, 21.057], [-29.742, 8.229, 20.984], [-27.295, 4.599, 21.006], [-32.134, 6.71, 21.016], [-34.585, 5.205, 20.989], [-15.154, 4.689, 20.928], [-12.782, 6.201, 20.943], [-17.582, 8.21, 20.925], [-22.412, 5.142, 20.896], [-20.048, 6.657, 20.89], [-24.9, 3.476, 20.944], [-29.712, 5.658, 20.97], [-27.272, 7.175, 20.941], [-32.176, 4.145, 20.933], [-34.525, 7.781, 20.935], [-13.857, 5.238, 23.113], [-35.675, 6.781, 23.113], [-16.281, 3.695, 23.113], [-21.13, 5.752, 23.113], [-18.706, 7.295, 23.113], [-23.554, 4.21, 23.113], [-28.402, 6.266, 23.113], [-25.978, 7.809, 23.113], [-30.827, 4.724, 23.113], [-33.251, 8.324, 23.113], [-16.281, 6.266, 23.113], [-13.857, 7.809, 23.113], [-18.706, 4.724, 23.113], [-23.554, 6.781, 23.113], [-21.13, 8.324, 23.113], [-25.978, 5.238, 23.113], [-30.826, 7.295, 23.113], [-28.402, 3.695, 23.113], [-33.251, 5.752, 23.113], [-35.675, 4.21, 23.113], [-15.069, 7.038, 25.21], [-12.645, 3.438, 25.21], [-17.493, 5.495, 25.21], [-22.342, 7.552, 25.21], [-19.918, 3.952, 25.21], [-24.766, 6.009, 25.21], [-29.614, 8.066, 25.21], [-27.19, 4.467, 25.21], [-32.039, 6.524, 25.21], [-34.463, 4.981, 25.21], [-15.069, 4.467, 25.21], [-12.645, 6.009, 25.21], [-17.493, 8.066, 25.21], [-22.342, 4.981, 25.21], [-19.918, 6.524, 25.21], [-24.766, 3.438, 25.21], [-29.614, 5.495, 25.21], [-27.19, 7.038, 25.21], [-32.039, 3.952, 25.21], [-34.463, 7.552, 25.21]]}, "structure_relaxed_by_DFT": {"cell_angstrom": [[0.0, 5.143, 0.0], [-24.242, 0.0, 0.0], [0.0, 0.0, 30.71]], "elements": ["O", "O", "O", "Al", "Al", "Al", "O", "O", "O", "O", "O", "O", "Al", "Al", "Al", "Al", "Al", "Al", "O", "O", "O", "O", "O", "O", "Al", "Al", "Al", "O", "O", "O", "Li", "Li", "Li", "O", "O", "O", "Li", "Li", "Li", "Li", "Li", "Li", "O", "O", "O", "Li", "Li", "Li", "O", "O", "O", "Al", "Al", "Al", "O", "O", "O", "O", "O", "O", "Al", "Al", "Al", "Al", "Al", "Al", "O", "O", "O", "O", "O", "O", "Al", "Al", "Al", "O", "O", "O", "Li", "Li", "Li", "O", "O", "O", "Li", "Li", "Li", "Li", "Li", "Li", "O", "O", "O", "Li", "Li", "Li", "O", "O", "O", "Al", "Al", "Al", "O", "O", "O", "O", "O", "O", "Al", "Al", "Al", "Al", "Al", "Al", "O", "O", "O", "O", "O", "O", "Al", "Al", "Al", "O", "O", "O", "Li", "Li", "Li", "O", "O", "O", "Li", "Li", "Li", "Li", "Li", "Li", "O", "O", "O", "Li", "Li", "Li", "Pd", "Pd", "Pd", "Pd", "Pd", "Pd", "Pd", "Pd", "Pd", "Pd", "Cu", "Cu", "Cu", "Cu", "Cu", "Cu", "Cu", "Cu", "Cu", "Cu", "Pd", "Pd", "Pd", "Pd", "Pd", "Pd", "Pd", "Pd", "Pd", "Pd", "Cu", "Cu", "Cu", "Cu", "Cu", "Cu", "Cu", "Cu", "Cu", "Cu", "Pd", "Pd", "Pd", "Pd", "Pd", "Pd", "Pd", "Pd", "Pd", "Pd", "Cu", "Cu", "Cu", "Cu", "Cu", "Cu", "Cu", "Cu", "Cu", "Cu", "Pd", "Pd", "Pd", "Pd", "Pd", "Pd", "Pd", "Pd", "Pd", "Pd", "Cu", "Cu", "Cu", "Cu", "Cu", "Cu", "Cu", "Cu", "Cu", "Cu"], "positions_angstrom": [[-4.962, 1.299, 5.5], [-13.043, 1.299, 5.5], [-21.124, 1.299, 5.5], [-6.441, 0.74, 6.029], [-14.522, 0.74, 6.029], [-22.603, 0.74, 6.029], [-7.016, 4.312, 5.919], [-15.097, 4.312, 5.919], [-23.178, 4.312, 5.919], [-2.26, 0.896, 6.5], [-10.341, 0.896, 6.5], [-18.422, 0.896, 6.5], [-2.227, 4.379, 6.811], [-10.308, 4.379, 6.811], [-18.389, 4.379, 6.811], [-3.824, 1.706, 6.714], [-11.905, 1.706, 6.714], [-19.986, 1.706, 6.714], [-3.62, 3.436, 6.876], [-11.701, 3.436, 6.876], [-19.782, 3.436, 6.876], [-7.287, 1.692, 7.191], [-15.368, 1.692, 7.191], [-23.449, 1.692, 7.191], [-7.358, 3.442, 7.348], [-15.438, 3.442, 7.348], [-23.519, 3.442, 7.348], [-0.974, 3.696, 7.739], [-9.054, 3.696, 7.739], [-17.135, 3.696, 7.739], [-1.046, 1.598, 7.747], [-9.127, 1.598, 7.747], [-17.208, 1.598, 7.747], [-4.386, 1.087, 8.312], [-12.467, 1.087, 8.312], [-20.548, 1.087, 8.312], [-4.598, 4.178, 8.351], [-12.678, 4.178, 8.351], [-20.759, 4.178, 8.351], [-6.155, 1.641, 8.861], [-14.236, 1.641, 8.861], [-22.316, 1.641, 8.861], [-6.369, 3.68, 8.8], [-14.45, 3.68, 8.8], [-22.53, 3.68, 8.8], [-1.721, 3.531, 9.482], [-9.802, 3.531, 9.482], [-17.882, 3.531, 9.482], [-1.756, 1.491, 9.534], [-9.837, 1.491, 9.534], [-17.918, 1.491, 9.534], [-3.392, 0.911, 9.764], [-11.473, 0.911, 9.764], [-19.553, 0.911, 9.764], [-3.394, 4.293, 9.971], [-11.474, 4.293, 9.971], [-19.555, 4.293, 9.971], [-7.113, 0.866, 10.343], [-15.194, 0.866, 10.343], [-23.274, 0.866, 10.343], [-6.919, 4.253, 10.374], [-14.999, 4.253, 10.374], [-23.08, 4.253, 10.374], [-0.527, 1.671, 10.778], [-8.608, 1.671, 10.778], [-16.689, 1.671, 10.778], [-0.321, 3.424, 10.824], [-8.402, 3.424, 10.824], [-16.483, 3.424, 10.824], [-4.084, 1.718, 11.161], [-12.164, 1.718, 11.161], [-20.245, 1.718, 11.161], [-4.077, 3.472, 11.372], [-12.158, 3.472, 11.372], [-20.239, 3.472, 11.372], [-5.702, 4.077, 11.635], [-13.782, 4.069, 11.64], [-21.863, 4.073, 11.636], [-5.73, 0.964, 11.776], [-13.814, 0.962, 11.826], [-21.891, 0.964, 11.82], [-1.096, 1.094, 12.337], [-9.16, 1.043, 12.339], [-17.262, 1.082, 12.329], [-1.264, 4.169, 12.362], [-9.351, 4.189, 12.353], [-17.421, 4.178, 12.332], [-2.882, 1.603, 12.794], [-10.982, 1.597, 12.846], [-19.047, 1.625, 12.807], [-3.087, 3.629, 12.822], [-11.142, 3.654, 12.815], [-19.219, 3.666, 12.789], [-6.496, 3.506, 13.26], [-14.576, 3.516, 13.318], [-22.673, 3.544, 13.294], [-6.522, 1.557, 13.402], [-14.612, 1.509, 13.486], [-22.682, 1.528, 13.483], [-0.062, 0.909, 13.753], [-8.132, 0.937, 13.771], [-16.232, 0.879, 13.742], [-0.074, 4.289, 13.931], [-7.985, 4.348, 14.137], [-16.242, 4.258, 13.924], [-3.8, 0.842, 14.305], [-11.931, 0.847, 14.39], [-19.988, 0.9, 14.342], [-3.586, 4.222, 14.409], [-11.674, 4.229, 14.403], [-19.763, 4.277, 14.343], [-5.3, 1.651, 14.685], [-13.431, 1.664, 14.814], [-21.47, 1.745, 14.767], [-5.091, 3.413, 14.885], [-13.169, 3.416, 14.843], [-21.275, 3.5, 14.774], [-0.736, 1.707, 15.193], [-8.9, 1.736, 15.133], [-16.956, 1.659, 15.166], [-0.71, 3.485, 15.389], [-8.81, 3.477, 15.474], [-16.956, 3.433, 15.333], [-2.327, 4.098, 15.61], [-10.401, 4.138, 15.602], [-18.54, 4.103, 15.567], [-2.421, 0.929, 15.78], [-10.506, 0.922, 15.805], [-18.629, 0.92, 15.791], [-5.992, 1.091, 16.163], [-14.171, 1.066, 16.278], [-22.1, 1.207, 16.301], [-6.473, 4.552, 15.666], [-14.011, 4.4, 16.219], [-22.042, 4.566, 16.11], [-5.668, 2.815, 16.829], [-14.957, 2.446, 17.092], [-22.671, 2.686, 17.11], [-7.616, 3.496, 16.795], [-15.865, 3.887, 16.627], [-23.804, 4.004, 16.616], [-7.708, 1.521, 16.661], [-16.002, 0.557, 16.483], [-23.961, 0.739, 16.549], [-14.123, 5.882, 18.715], [-35.917, 7.27, 18.824], [-16.502, 4.068, 18.738], [-21.448, 6.244, 18.652], [-18.975, 7.702, 18.778], [-23.832, 4.455, 18.794], [-28.677, 6.713, 18.818], [-26.318, 8.23, 18.747], [-31.089, 5.246, 18.811], [-33.575, 8.907, 18.703], [-16.655, 6.638, 18.944], [-13.98, 8.49, 19.04], [-18.996, 5.135, 18.873], [-24.017, 7.041, 19.009], [-21.28, 8.857, 18.957], [-26.251, 5.664, 18.895], [-31.23, 7.843, 18.92], [-28.686, 4.168, 18.903], [-33.523, 6.32, 18.913], [-36.013, 4.708, 18.882], [-15.165, 7.245, 20.957], [-12.659, 3.576, 21.059], [-17.584, 5.591, 20.99], [-22.44, 7.695, 20.939], [-19.956, 4.04, 21.024], [-24.826, 5.986, 21.041], [-29.715, 8.205, 20.967], [-27.28, 4.583, 20.984], [-32.107, 6.671, 21.006], [-34.57, 5.189, 20.954], [-15.131, 4.691, 20.884], [-12.782, 6.151, 20.897], [-17.563, 8.189, 20.891], [-22.378, 5.129, 20.864], [-20.055, 6.606, 20.844], [-24.89, 3.448, 20.917], [-29.7, 5.631, 20.932], [-27.247, 7.156, 20.901], [-32.162, 4.118, 20.895], [-34.486, 7.77, 20.888], [-13.874, 5.266, 23.073], [-35.692, 6.809, 23.073], [-16.299, 3.724, 23.073], [-21.147, 5.781, 23.073], [-18.723, 7.324, 23.073], [-23.571, 4.238, 23.073], [-28.42, 6.295, 23.073], [-25.996, 7.838, 23.073], [-30.844, 4.752, 23.073], [-33.268, 8.352, 23.073], [-16.299, 6.295, 23.073], [-13.874, 7.838, 23.073], [-18.723, 4.752, 23.073], [-23.571, 6.809, 23.073], [-21.147, 8.352, 23.073], [-25.996, 5.266, 23.073], [-30.844, 7.324, 23.073], [-28.42, 3.724, 23.073], [-33.268, 5.781, 23.073], [-35.692, 4.238, 23.073], [-15.087, 7.066, 25.17], [-12.662, 3.466, 25.17], [-17.511, 5.524, 25.17], [-22.359, 7.581, 25.17], [-19.935, 3.981, 25.17], [-24.784, 6.038, 25.17], [-29.632, 8.095, 25.17], [-27.208, 4.495, 25.17], [-32.056, 6.552, 25.17], [-34.48, 5.009, 25.17], [-15.087, 4.495, 25.17], [-12.662, 6.038, 25.17], [-17.511, 8.095, 25.17], [-22.359, 5.009, 25.17], [-19.935, 6.552, 25.17], [-24.783, 3.466, 25.17], [-29.632, 5.524, 25.17], [-27.208, 7.066, 25.17], [-32.056, 3.981, 25.17], [-34.48, 7.581, 25.17]]}, "run_times": ["search of a film's placings with PET-MAD (224 atoms): 277 s on 16 vCPUs (AMD EPYC).", "r²SCAN+rVV10 relaxation of a slab, 5 runs (80 to 224 atoms): 79 to 401 s each on 16 vCPUs (AMD EPYC, Intel Xeon).", "r²SCAN+rVV10 levels of a slab (224 atoms): 223 s on 16 vCPUs (Intel Xeon)."]}